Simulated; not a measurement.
{"formula": "BaGeV2O8", "space_group": "C2/m", "property": "dielectric response", "method": {"name": "r²SCAN perturbation theory, at 0 K", "program": "dft", "known_error": "In our tests against measurements, in r²SCAN, electronic permittivities under 5, in transition metals' compounds, were typically 10% off (4 crystals), and static ones under 20 were 4% off (85, mostly measured at room temperature)."}, "notes": ["The indices and the reflectance, at normal incidence, hold well below the gap and above the vibrations, and the polarisability is by Clausius and Mossotti's relation. A single permittivity is a mean over directions, and the single index and the reflectance follow from the mean electronic permittivity. The principal indices are listed lowest first, and the birefringence is their spread.", "Tensors have x along a and y in the plane of a and b, and a Born tensor is that of the atom at its site's listed position, with a row for each direction of the field. An element's sites are numbered in the structure's order.", "The listed frequencies are harmonic, at Γ and transverse, with each degenerate set given once. Stability away from Γ wasn't calculated.", "The remaining notes are on the crystal's structure and ground state.", "In our tests on thirteen oxides of pentavalent V, the gap in r²SCAN was from 13% narrower than the measured one to 30% wider, and more often wider."], "structure": {"cell": {"a": 8.5, "b": 5.482, "c": 7.571, "beta": 94.2}, "sites": [["Ba", "2a", 0, 0, 0], ["Ge", "2c", 0, 0, 0.5], ["V", "4i", 0.3715, 0, 0.7001], ["O", "4i", 0.2184, 0, 0.5456], ["O", "4i", 0.3163, 0, 0.9055], ["O", "8j", 0.0156, 0.2366, 0.3216]], "relaxed_in": "r²SCAN", "starting_structure": "a calculated one, made by putting other elements into a structure from the Materials Project or the Crystallography Open Database and relaxing it with the learned potential PET-OMat"}, "values": {"static_permittivity": 10.5, "electronic_permittivity": 3.57, "ionic_permittivity": 6.89, "refractive_index": 1.89, "principal_refractive_indices": [1.858, 1.872, 1.935], "birefringence": 0.077, "reflectance_below_the_gap": 0.095, "electronic_polarisability_Å3_per_formula_unit": 19.4, "static_permittivity_tensor": [[10.0, 0, -0.05], [0, 13.3, 0], [-0.05, 0, 8.02]], "electronic_permittivity_tensor": [[3.47, 0, 0.03], [0, 3.74, 0], [0.03, 0, 3.48]], "born_charges_e": [{"site": "Ba", "mean": 2.81, "tensor": [[2.4, 0, 0.34], [0, 2.69, 0], [-0.31, 0, 3.35]]}, {"site": "Ge", "mean": 5.23, "tensor": [[5.52, 0, -1.58], [0, 5.95, 0], [1.19, 0, 4.22]]}, {"site": "V", "mean": 3.66, "tensor": [[3.47, 0, 0.45], [0, 4.0, 0], [-0.19, 0, 3.5]]}, {"site": "O1", "mean": -1.87, "tensor": [[-2.97, 0, -1.18], [0, -0.99, 0], [-1.35, 0, -1.65]]}, {"site": "O2", "mean": -1.6, "tensor": [[-1.23, 0, 0.52], [0, -0.88, 0], [0.86, 0, -2.69]]}, {"site": "O3", "mean": -2.11, "tensor": [[-1.62, -1.16, 0.42], [-1.17, -3.22, 0.42], [0.12, 0.45, -1.48]]}], "infrared_active_frequencies_cm-1": [61, 67, 136, 174, 191, 249, 257, 285, 330, 344, 375, 411, 489, 496, 757, 818, 879, 945], "permittivity_that_each_adds": [1.29, 0.84, 0.93, 0.02, 0.05, 0.11, 0.61, 1.13, 0.13, 0.15, 0.13, 0.28, 0.0, 0.14, 0.5, 0.25, 0.24, 0.08], "other_optical_frequencies_cm-1": [126, 137, 165, 196, 239, 328, 373, 406, 415, 435, 466, 706, 783, 938, 971], "highest_polar_longitudinal_frequency_cm-1": 1013}, "ground_state": {"method": "r²SCAN", "program": "dft", "energy_above_hull_meV_per_atom": 0, "magnetic_order": "none"}, "notes_on_the_results": {"notes": ["Of the 6.89 that the ions add to the mean permittivity, 1.29 comes from the vibration at 61 cm⁻¹ (kinetic energy 63% Ba and 22% O), 1.13 from that at 285 cm⁻¹ (49% Ge and 44% O) and 0.93 from that at 136 cm⁻¹ (55% Ba, 30% O and 14% V). The polar vibrations' mean frequency, weighted by what each adds and taken over inverse squares, is 105 cm⁻¹.", "The lowest optical vibration's kinetic energy is 63% Ba and 22% O, and the highest one's 77% O and 23% V.", "The structure's symmetry forbids piezoelectricity."]}, "run_times": {"this_property": ["r²SCAN DFPT Γ-point phonons, permittivity and Born charges with their ground state (12 atoms, 63 k-points, further k-points of its own for the field's response): 23 s on 16 vCPUs (AMD EPYC)."]}}